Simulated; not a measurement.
{"formula": "MnCO3", "space_group": "R-3c", "property": "the elastic constants, and the bulk, shear and Young's moduli", "method": {"name": "small strains, starting from the crystal as relaxed in rev-vdW-DF2", "program": "VASP 6.6.1", "run_in": "rev-vdW-DF2", "as_run": ["VASP strained the relaxed crystal, in rev-vdW-DF2."], "by_quantity": ["bulk modulus: rev-vdW-DF2, Hill's mean"], "in_general": "The cell is strained slightly along each independent direction, its atoms are relaxed, and the elastic constants are read from the stresses, in the ground state's own method and magnetic order. The moduli are Hill's means for a dense polycrystal at 0 K. They say how a perfect crystal gives at first, and nothing of when it yields or breaks. Our DFT code, VASP or ABINIT gives the forces and stresses, and our own scripts fit the constants to them. Outside our DFT code they also relax the atoms, and they correct VASP's stress for its cutoff."}, "notes": ["VASP strained the relaxed crystal, in rev-vdW-DF2."], "structure": {"cell": {"a": 4.778, "c": 15.475}, "sites": [["Mn", "6b", 0, 0, 0], ["C", "6a", 0, 0, 0.25], ["O", "18e", 0.2713, 0, 0.25]], "relaxed_in": "rev-vdW-DF2", "starting_structure": "a measured one from the Crystallography Open Database"}, "values": {"bulk_modulus_in_GPa": 105, "shear_modulus_in_GPa": 45, "Young's_modulus_in_GPa": 119}, "notes_on_the_results": {"notes": ["Elastic constants in GPa (atoms relaxed under strains of about 1%, x along a and y in the plane of a and b): C₁₁ = 206, C₁₂ = 87.2, C₁₃ = 69.6, C₃₃ = 120, C₄₄ = 40.6, C₁₄ = 16.3.", "A polycrystal, by Hill's mean: bulk modulus 105 GPa, shear modulus 45.2 GPa, Young's modulus 119 GPa, Poisson's ratio 0.31."]}, "run_times": {"this_calculation": ["The learned potential PET-OMat, finite-difference Hessian to precondition DFT's relaxation, 5 runs (10 atoms): 8 to 9 s each on 4 vCPUs (Intel Xeon), summing to 44 s.", "VASP, rev-vdW-DF2 relaxation in a fixed cell for the elastic constants, 5 runs (10 atoms, 196 k-points, spin-polarised): from 1.8 min (2 steps) to 6.6 min (4 steps) on 16 vCPUs, summing to 25 min.", "Together these used 6.7 vCPU-hours."]}}